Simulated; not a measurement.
{"formula": "Nb4W3", "space_group": "Cm", "property": "relaxed structure and formation energy", "method": {"name": "r²SCAN", "program": "our DFT code", "known_error": "On alloys and other crystals with few anions or none in our tests, it missed measured formation enthalpies by 0.05 eV per atom and volumes by 1.5% on average. Its competing phases and elements may have used any of our builds. Put on one zero, their energies agreed within 0.13 meV per atom in nine of ten, but about one magnetic run in fifty ended in another state."}, "notes": ["A learned potential took the relaxation's first steps, and DFT finished it. No distortion of lower symmetry was looked for, except any that an order of spins or orbitals brings, so the crystal may be unstable against one.", "The values with spin–orbit coupling rest on a further run, with no atom moved. All the others leave it out. In our tests on six compounds, our DFT code and VASP differed by 0.01 eV per atom on average in the coupling's effect on the formation energy.", "The hull is built from a list of measured and predicted phases of these elements, in the same method. Most of those were relaxed by a learned potential and then loosely by DFT, which in a few left the potential's cell as it was.", "In our tests the cohesive energies of 22 transition metals missed by 0.4 eV per atom on average, and a compound carries its elements' errors in proportion.", "The states at the Fermi level are averaged over about 0.1 eV.", "A label such as Nb1 counts that element's sites, in the structure's order.", "The formation energy is relative to bcc Nb and bcc W."], "caution": "Some of these results are doubtful; see the notes after them.", "structure": {"cell": {"a": 10.279, "b": 3.221, "c": 7.247, "beta": 98.08}, "sites": [["Nb", "2a", 0, 0, 0], ["Nb", "2a", 0.1406, 0, 0.4319], ["Nb", "2a", 0.2832, 0, 0.8513], ["Nb", "2a", 0.7174, 0, 0.1462], ["W", "2a", 0.4261, 0, 0.2905], ["W", "2a", 0.5679, 0, 0.7114], ["W", "2a", 0.8611, 0, 0.5706]], "relaxed_in": "r²SCAN", "before_relaxation": {"source": "a calculated one from the Alexandria database", "space_group": "Cm", "cell": {"a": 10.306, "b": 3.238, "c": 7.286, "beta": 98.11}, "sites": [["Nb", "2a", 0, 0, 0], ["Nb", "2a", 0.141, 0, 0.432], ["Nb", "2a", 0.2839, 0, 0.8518], ["Nb", "2a", 0.7169, 0, 0.1458], ["W", "2a", 0.4263, 0, 0.2907], ["W", "2a", 0.5685, 0, 0.7117], ["W", "2a", 0.861, 0, 0.5704]]}}, "values": {"formation_energy_eV_per_atom": -0.035, "energy_above_hull_meV_per_atom": 15, "cohesive_energy_eV_per_atom": 7.13, "band_gap_eV": 0.0, "states_at_fermi_level_per_eV_per_atom": 0.75, "unenhanced_sommerfeld_coefficient_mJ_per_K2_per_mol_of_atoms": 1.77, "density_g_per_cm3": 12.9, "volume_Å3_per_atom": 16.97, "magnetic_order": "none", "formation_energy_with_spin_orbit_eV_per_atom": -0.025, "band_gap_with_spin_orbit_eV": 0.0, "states_at_fermi_level_with_spin_orbit_per_eV_per_atom": 0.76, "dimensions_of_bonding": 3, "is_polar": true, "nearest_neighbours_Å": {"W–W": 2.75, "Nb–W": 2.77}, "neighbours": {"Nb1": "5 W (2 at 2.80, 2 at 2.84 and 1 at 3.24 Å) and 9 Nb (4 at 2.84 and 5 at 3.22 to 3.26 Å)", "Nb2": "8 W at 2.77 to 3.24 Å and 6 Nb (2 at 2.82 and 4 at 3.18 to 3.26 Å)", "Nb3": "6 W (4 at 2.80 to 2.81 and 2 at 3.23 to 3.31 Å) and 8 Nb (4 at 2.83 to 2.84 and 4 at 3.18 to 3.24 Å)", "Nb4": "5 W (2 at 2.77, 1 at 3.22 and 2 at 3.31 Å) and 9 Nb (6 at 2.82 to 2.84 and 3 at 3.22 to 3.23 Å)", "W1": "5 W (2 at 2.75, 1 at 3.19 and 2 at 3.22 Å) and 9 Nb (6 at 2.77 to 2.84 and 3 at 3.24 to 3.31 Å)", "W2": "6 W (2 at 2.75 and 4 at 3.19 to 3.31 Å) and 8 Nb (6 at 2.77 to 2.81 and 2 at 3.23 to 3.31 Å)", "W3": "7 W (4 at 2.75, 2 at 3.22 and 1 at 3.31 Å) and 7 Nb at 2.80 to 3.24 Å"}, "lowest_mixture_of_other_formulas": [{"formula": "NbW", "space_group": "Fd-3m", "share_of_atoms": 0.857, "formation_energy_eV_per_atom": -0.058, "structure_is_from": "OQMD"}, {"formula": "Nb", "share_of_atoms": 0.143}], "energy_above_that_mixture_meV_per_atom": 15}, "notes_on_the_results": {"notes": ["Another structure of this formula, one from OQMD in space group R-3m, lies 9 meV per atom below the crystal. That structure has a formation energy of −0.044 eV per atom and 16.9 Å³ per atom, and is listed with 7 atoms in its primitive cell. On its own mesh of k-points, that structure's gap is zero in r²SCAN.", "No lower state came from starting with parallel or opposed spins."]}, "run_times": {"relaxation_and_ground_state": ["The learned potential PET-MAD, first guess at the structure, which DFT may not use (7 atoms): 10 s on 4 vCPUs (AMD EPYC).", "Our DFT code, r²SCAN single point, 11 runs (7 atoms): from 12 s (96 k-points, spin-polarised) to 37 s (324 k-points, spin-polarised, light settings) on 4 vCPUs (AMD EPYC), summing to 4.8 min.", "Our DFT code, r²SCAN single point (7 atoms, 800 k-points): 10 s on 16 vCPUs (AMD EPYC).", "Our DFT code, r²SCAN relaxation, 2 runs (7 atoms): 17 s (400 k-points, 6 steps) and 18 s (800 k-points, 4 steps) on 16 vCPUs (AMD EPYC).", "Our DFT code, r²SCAN single point with band energies (7 atoms, 384 k-points, bands at 514 k-points): 15 s on 16 vCPUs (AMD EPYC).", "Our DFT code, r²SCAN single point with density of states (7 atoms, 162 k-points, 1,296-point k-mesh for the density of states): 10 s on 16 vCPUs (AMD EPYC).", "Our DFT code, r²SCAN+SOC single point with density of states (7 atoms, 162 k-points, 1,296-point k-mesh for the density of states): 34 s on 16 vCPUs (AMD EPYC).", "Together these used 48 vCPU-minutes."]}}